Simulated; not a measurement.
{"material": "amorphous Si₀.₉Al₀.₁O₁.₄₂N₀.₃₅ on 4H-SiC", "family": "amorphous insulators on GaN and silicon carbide", "design": {"channel": "4H-SiC", "host": "Si", "guest": "Al", "share": 0.1, "nitrogen": 0.2}, "what": "one periodic stack of amorphous Si₀.₉Al₀.₁O₁.₄₂N₀.₃₅ and 4H-SiC(0001), with two interfaces", "formula": "Al4C120H24N16O66Si156", "method": "Quenched from the melt with the learned potential PET-MAD, and partly relaxed in r²SCAN with the channel's inner planes held. The barriers use this stack's line-up, HSE06 edges for the channel, and dielectric-dependent PBE0 edges for the vibrating glass. The channel is two mirrored halves, whose backs are capped with hydrogen and face each other across a gap.", "check_against_measurements": {"summary": "Barriers for holes were compared with 18 photoemission values from three groups, mostly of simple oxides on GaN. A change of insulator within one group's values was 0.63 eV off, against 1.03 eV for predicting no change, but among the metal oxides alone it was hardly better than predicting no change. Barriers for electrons failed the same check (1.6 eV off, no better than no change), and oxynitrides, the interface's own dipole and the other properties are unchecked.", "properties": {"barrier for holes": {"bar": "missed, with an error in a change of 0.63 eV, where 0.5 was allowed and predicting no change gives 1.03", "least_change_taken_as_resolved": "0.65 eV"}}, "failed": {"barrier for electrons": "an error in a change of 1.63 eV, against a bar of 0.50 and 1.60 for predicting no change"}}, "known_limit": "Against 12 measured cases on GaN and SiC, ten of this method's conduction edges were within about 0.8 eV, as often high as low. MgO's was about 3 eV too low, and that of an oxide of Al and Ti 1.5 eV too high. So a change in the barrier for electrons between insulators was no better than predicting none.", "caveats": ["By our own rule, a cell is partly crystallised if its cations' strongest Bragg peak is over half a perfect crystal's. Glassy ones have 0.15 to 0.4 of it, and some lie between.", "The hybrid's gaps of these glasses can miss those of real films by about 2 eV either way. Silica's is 9.9 eV against a measured 8.9 (Afanas'ev and Stesmans, 2000), and MgO's barriers on GaN are 2.3 eV for holes and 0.1 for electrons, against a measured 1.2 and 2.8 (Supardan and colleagues, 2019)."], "against_photoemission": "This very pair wasn't compared. In the check's SiO₂ on 4H-SiC, the insulator's conduction edge over the channel's valence edge is 0.13 eV above one group's measured value, and the barrier for holes is 0.88 eV above one group's measured value. Nitrogen moves the valence edge, and this design may miss by another amount.", "quench_ps": 13.8, "partly_crystallised": false, "strongest_bragg_peak_of_the_cations": 0.233, "barriers_ev": {"electrons": 2.594, "holes": 1.452}, "r2scan_gap_at_one_k_point_ev": 1.67, "largest_force_left_ev_angstrom": 0.046, "structure_from_learned_potential": {"lattice_angstrom": [[9.228, 5.328, 0.0], [-9.228, 5.328, 0.0], [0.0, 0.0, 44.771]], "sites_fractional": [["Si", 0.9977, 0.5083, 0.6132], ["Si", 0.1657, 0.8376, 0.6127], ["Si", 0.0046, 0.0007, 0.6109], ["Si", 0.1624, 0.3348, 0.6127], ["Si", 0.3311, 0.6666, 0.611], ["Si", 0.3374, 0.1713, 0.6127], ["Si", 0.4937, 0.4997, 0.6112], ["Si", 0.6657, 0.8328, 0.6111], ["Si", 0.4959, 0.9958, 0.6116], ["Si", 0.6749, 0.3342, 0.6132], ["Si", 0.8292, 0.6708, 0.6154], ["Si", 0.8367, 0.1557, 0.6146], ["C", 0.1655, 0.6698, 0.599], ["C", 0.332, 0.0019, 0.5982], ["C", 0.1698, 0.172, 0.5982], ["C", 0.3277, 0.4991, 0.5968], ["C", 0.4978, 0.8315, 0.5974], ["C", 0.5057, 0.336, 0.5993], ["C", 0.6635, 0.6652, 0.5986], ["C", 0.8346, 0.9963, 0.597], ["C", 0.6685, 0.1629, 0.6], ["C", 0.8328, 0.5048, 0.599], ["C", 0.998, 0.8307, 0.5982], ["C", 0.9944, 0.3344, 0.6003], ["Si", 0.1659, 0.6669, 0.556], ["Si", 0.3326, 0.0004, 0.5559], ["Si", 0.1676, 0.1681, 0.556], ["Si", 0.332, 0.4995, 0.5553], ["Si", 0.4996, 0.8328, 0.5555], ["Si", 0.5014, 0.3339, 0.5563], ["Si", 0.6667, 0.6665, 0.5562], ["Si", 0.8335, 0.9995, 0.5555], ["Si", 0.6675, 0.166, 0.5567], ["Si", 0.8332, 0.5013, 0.5564], ["Si", 0.9991, 0.8321, 0.5561], ["Si", 0.9984, 0.3333, 0.5567], ["C", 0.1667, 0.5, 0.5419], ["C", 0.3333, 0.8333, 0.5419], ["C", 0.1667, 1.0, 0.5419], ["C", 0.3333, 0.3333, 0.5419], ["C", 0.5, 0.6667, 0.5419], ["C", 0.5, 0.1667, 0.5419], ["C", 0.6667, 0.5, 0.5419], ["C", 0.8333, 0.8333, 0.5419], ["C", 0.6667, 1.0, 0.5419], ["C", 0.8333, 0.3333, 0.5419], ["C", 0.0, 0.6667, 0.5419], ["C", 0.0, 0.1667, 0.5419], ["Si", 0.1667, 0.5, 0.4996], ["Si", 0.3333, 0.8333, 0.4996], ["Si", 0.1667, 1.0, 0.4996], ["Si", 0.3333, 0.3333, 0.4996], ["Si", 0.5, 0.6667, 0.4996], ["Si", 0.5, 0.1667, 0.4996], ["Si", 0.6667, 0.5, 0.4996], ["Si", 0.8333, 0.8333, 0.4996], ["Si", 0.6667, 1.0, 0.4996], ["Si", 0.8333, 0.3333, 0.4996], ["Si", 0.0, 0.6667, 0.4996], ["Si", 0.0, 0.1667, 0.4996], ["C", 0.1667, 0.6667, 0.4855], ["C", 0.3333, 0.0, 0.4855], ["C", 0.1667, 0.1667, 0.4855], ["C", 0.3333, 0.5, 0.4855], ["C", 0.5, 0.8333, 0.4855], ["C", 0.5, 0.3333, 0.4855], ["C", 0.6667, 0.6667, 0.4855], ["C", 0.8333, 0.0, 0.4855], ["C", 0.6667, 0.1667, 0.4855], ["C", 0.8333, 0.5, 0.4855], ["C", 0.0, 0.8333, 0.4855], ["C", 0.0, 0.3333, 0.4855], ["Si", 0.1667, 0.6667, 0.4434], ["Si", 0.3333, 0.0, 0.4434], ["Si", 0.1667, 0.1667, 0.4434], ["Si", 0.3333, 0.5, 0.4434], ["Si", 0.5, 0.8333, 0.4434], ["Si", 0.5, 0.3333, 0.4434], ["Si", 0.6667, 0.6667, 0.4434], ["Si", 0.8333, 0.0, 0.4434], ["Si", 0.6667, 0.1667, 0.4434], ["Si", 0.8333, 0.5, 0.4434], ["Si", 0.0, 0.8333, 0.4434], ["Si", 0.0, 0.3333, 0.4434], ["C", 1.0, 0.5, 0.4294], ["C", 0.1667, 0.8333, 0.4294], ["C", 0.0, 0.0, 0.4294], ["C", 0.1667, 0.3333, 0.4294], ["C", 0.3333, 0.6667, 0.4294], ["C", 0.3333, 0.1667, 0.4294], ["C", 0.5, 0.5, 0.4294], ["C", 0.6667, 0.8333, 0.4294], ["C", 0.5, 1.0, 0.4294], ["C", 0.6667, 0.3333, 0.4294], ["C", 0.8333, 0.6667, 0.4294], ["C", 0.8333, 0.1667, 0.4294], ["Si", 1.0, 0.5, 0.3871], ["Si", 0.1667, 0.8333, 0.3871], ["Si", 0.0, 0.0, 0.3871], ["Si", 0.1667, 0.3333, 0.3871], ["Si", 0.3333, 0.6667, 0.3871], ["Si", 0.3333, 0.1667, 0.3871], ["Si", 0.5, 0.5, 0.3871], ["Si", 0.6667, 0.8333, 0.3871], ["Si", 0.5, 1.0, 0.3871], ["Si", 0.6667, 0.3333, 0.3871], ["Si", 0.8333, 0.6667, 0.3871], ["Si", 0.8333, 0.1667, 0.3871], ["C", 0.1667, 0.6667, 0.3731], ["C", 0.3333, 0.0, 0.3731], ["C", 0.1667, 0.1667, 0.3731], ["C", 0.3333, 0.5, 0.3731], ["C", 0.5, 0.8333, 0.3731], ["C", 0.5, 0.3333, 0.3731], ["C", 0.6667, 0.6667, 0.3731], ["C", 0.8333, 0.0, 0.3731], ["C", 0.6667, 0.1667, 0.3731], ["C", 0.8333, 0.5, 0.3731], ["C", 0.0, 0.8333, 0.3731], ["C", 0.0, 0.3333, 0.3731], ["H", 0.1667, 0.6667, 0.3492], ["H", 0.3333, 0.0, 0.3492], ["H", 0.1667, 0.1667, 0.3492], ["H", 0.3333, 0.5, 0.3492], ["H", 0.5, 0.8333, 0.3492], ["H", 0.5, 0.3333, 0.3492], ["H", 0.6667, 0.6667, 0.3492], ["H", 0.8333, 0.0, 0.3492], ["H", 0.6667, 0.1667, 0.3492], ["H", 0.8333, 0.5, 0.3492], ["H", 0.0, 0.8333, 0.3492], ["H", 0.0, 0.3333, 0.3492], ["Si", 0.003, 0.5088, 0.9989], ["Si", 0.1656, 0.8338, 0.0029], ["Si", 0.0091, 0.008, 0.9962], ["Si", 0.1722, 0.3369, 0.0026], ["Si", 0.3338, 0.6674, 0.0027], ["Si", 0.3366, 0.167, 0.0027], ["Si", 0.504, 0.5023, 0.0043], ["Si", 0.664, 0.8376, 0.9964], ["Si", 0.4958, 0.0005, 0.0005], ["Si", 0.67, 0.3338, 0.0001], ["Si", 0.8374, 0.6709, 0.9995], ["Si", 0.8375, 0.1744, 0.9976], ["C", 0.1677, 0.668, 0.015], ["C", 0.3329, 0.9997, 0.0161], ["C", 0.1686, 0.1694, 0.0145], ["C", 0.3353, 0.5019, 0.0168], ["C", 0.5015, 0.8359, 0.0137], ["C", 0.5041, 0.334, 0.0148], ["C", 0.6715, 0.6742, 0.0128], ["C", 0.8368, 0.0041, 0.0097], ["C", 0.6683, 0.1663, 0.0133], ["C", 0.8349, 0.5027, 0.0138], ["C", 0.9997, 0.8392, 0.0142], ["C", 0.0035, 0.3395, 0.0125], ["Si", 0.1663, 0.6665, 0.0569], ["Si", 0.3333, 0.9997, 0.0573], ["Si", 0.1662, 0.1663, 0.0566], ["Si", 0.3331, 0.5, 0.0578], ["Si", 0.5009, 0.8341, 0.0562], ["Si", 0.501, 0.3331, 0.0569], ["Si", 0.6686, 0.6695, 0.0559], ["Si", 0.834, 0.0003, 0.0546], ["Si", 0.6673, 0.1664, 0.0559], ["Si", 0.8338, 0.5006, 0.0561], ["Si", 0.9994, 0.835, 0.0561], ["Si", 0.0001, 0.3346, 0.0558], ["C", 0.1667, 0.5, 0.0702], ["C", 0.3333, 0.8333, 0.0702], ["C", 0.1667, 1.0, 0.0702], ["C", 0.3333, 0.3333, 0.0702], ["C", 0.5, 0.6667, 0.0702], ["C", 0.5, 0.1667, 0.0702], ["C", 0.6667, 0.5, 0.0702], ["C", 0.8333, 0.8333, 0.0702], ["C", 0.6667, 1.0, 0.0702], ["C", 0.8333, 0.3333, 0.0702], ["C", 0.0, 0.6667, 0.0702], ["C", 0.0, 0.1667, 0.0702], ["Si", 0.1667, 0.5, 0.1125], ["Si", 0.3333, 0.8333, 0.1125], ["Si", 0.1667, 1.0, 0.1125], ["Si", 0.3333, 0.3333, 0.1125], ["Si", 0.5, 0.6667, 0.1125], ["Si", 0.5, 0.1667, 0.1125], ["Si", 0.6667, 0.5, 0.1125], ["Si", 0.8333, 0.8333, 0.1125], ["Si", 0.6667, 1.0, 0.1125], ["Si", 0.8333, 0.3333, 0.1125], ["Si", 0.0, 0.6667, 0.1125], ["Si", 0.0, 0.1667, 0.1125], ["C", 0.1667, 0.6667, 0.1266], ["C", 0.3333, 0.0, 0.1266], ["C", 0.1667, 0.1667, 0.1266], ["C", 0.3333, 0.5, 0.1266], ["C", 0.5, 0.8333, 0.1266], ["C", 0.5, 0.3333, 0.1266], ["C", 0.6667, 0.6667, 0.1266], ["C", 0.8333, 0.0, 0.1266], ["C", 0.6667, 0.1667, 0.1266], ["C", 0.8333, 0.5, 0.1266], ["C", 0.0, 0.8333, 0.1266], ["C", 0.0, 0.3333, 0.1266], ["Si", 0.1667, 0.6667, 0.1687], ["Si", 0.3333, 0.0, 0.1687], ["Si", 0.1667, 0.1667, 0.1687], ["Si", 0.3333, 0.5, 0.1687], ["Si", 0.5, 0.8333, 0.1687], ["Si", 0.5, 0.3333, 0.1687], ["Si", 0.6667, 0.6667, 0.1687], ["Si", 0.8333, 0.0, 0.1687], ["Si", 0.6667, 0.1667, 0.1687], ["Si", 0.8333, 0.5, 0.1687], ["Si", 0.0, 0.8333, 0.1687], ["Si", 0.0, 0.3333, 0.1687], ["C", 1.0, 0.5, 0.1827], ["C", 0.1667, 0.8333, 0.1827], ["C", 0.0, 0.0, 0.1827], ["C", 0.1667, 0.3333, 0.1827], ["C", 0.3333, 0.6667, 0.1827], ["C", 0.3333, 0.1667, 0.1827], ["C", 0.5, 0.5, 0.1827], ["C", 0.6667, 0.8333, 0.1827], ["C", 0.5, 1.0, 0.1827], ["C", 0.6667, 0.3333, 0.1827], ["C", 0.8333, 0.6667, 0.1827], ["C", 0.8333, 0.1667, 0.1827], ["Si", 1.0, 0.5, 0.225], ["Si", 0.1667, 0.8333, 0.225], ["Si", 0.0, 0.0, 0.225], ["Si", 0.1667, 0.3333, 0.225], ["Si", 0.3333, 0.6667, 0.225], ["Si", 0.3333, 0.1667, 0.225], ["Si", 0.5, 0.5, 0.225], ["Si", 0.6667, 0.8333, 0.225], ["Si", 0.5, 1.0, 0.225], ["Si", 0.6667, 0.3333, 0.225], ["Si", 0.8333, 0.6667, 0.225], ["Si", 0.8333, 0.1667, 0.225], ["C", 0.1667, 0.6667, 0.239], ["C", 0.3333, 0.0, 0.239], ["C", 0.1667, 0.1667, 0.239], ["C", 0.3333, 0.5, 0.239], ["C", 0.5, 0.8333, 0.239], ["C", 0.5, 0.3333, 0.239], ["C", 0.6667, 0.6667, 0.239], ["C", 0.8333, 0.0, 0.239], ["C", 0.6667, 0.1667, 0.239], ["C", 0.8333, 0.5, 0.239], ["C", 0.0, 0.8333, 0.239], ["C", 0.0, 0.3333, 0.239], ["H", 0.1667, 0.6667, 0.2629], ["H", 0.3333, 0.0, 0.2629], ["H", 0.1667, 0.1667, 0.2629], ["H", 0.3333, 0.5, 0.2629], ["H", 0.5, 0.8333, 0.2629], ["H", 0.5, 0.3333, 0.2629], ["H", 0.6667, 0.6667, 0.2629], ["H", 0.8333, 0.0, 0.2629], ["H", 0.6667, 0.1667, 0.2629], ["H", 0.8333, 0.5, 0.2629], ["H", 0.0, 0.8333, 0.2629], ["H", 0.0, 0.3333, 0.2629], ["Si", 0.8447, 0.4109, 0.6731], ["N", 0.1994, 0.7493, 0.7557], ["O", 0.009, 0.5417, 0.9624], ["O", 0.637, 0.6051, 0.6899], ["Si", 0.139, 0.1382, 0.7237], ["O", 0.9891, 0.219, 0.7733], ["O", 0.2078, 0.1582, 0.8322], ["O", 0.856, 0.2019, 0.9615], ["O", 0.0194, 0.7125, 0.9115], ["O", 0.4453, 0.4584, 0.8246], ["O", 0.3578, 0.5294, 0.6967], ["Si", 0.8122, 0.7104, 0.6918], ["N", 0.9801, 0.8704, 0.8564], ["N", 0.3138, 0.7189, 0.8572], ["Si", 0.6512, 0.3046, 0.9284], ["O", 0.6853, 0.441, 0.7568], ["Al", 0.1213, 0.7018, 0.6779], ["N", 0.1609, 0.3538, 0.6519], ["Si", 0.3204, 0.5066, 0.6618], ["N", 0.1508, 0.8309, 0.9649], ["O", 0.1666, 0.8404, 0.65], ["O", 0.5519, 0.9657, 0.8442], ["O", 0.812, 0.0231, 0.8582], ["Al", 0.67, 0.0402, 0.7352], ["O", 0.7863, 0.6961, 0.8963], ["Si", 0.3528, 0.5106, 0.9546], ["O", 0.7111, 0.3383, 0.6495], ["O", 0.3346, 0.8706, 0.6992], ["O", 0.2296, 0.265, 0.7486], ["O", 0.6753, 0.3249, 0.9642], ["Si", 0.8571, 0.8939, 0.7336], ["O", 0.4428, 0.3393, 0.7003], ["Si", 0.7171, 0.0888, 0.8411], ["O", 0.313, 0.008, 0.757], ["Si", 0.8501, 0.3862, 0.8732], ["Si", 0.0068, 0.2503, 0.6733], ["O", 0.2034, 0.3533, 0.9645], ["O", 0.9225, 0.3294, 0.6869], ["N", 0.806, 0.7166, 0.735], ["Si", 0.8325, 0.892, 0.8446], ["O", 0.542, 0.1428, 0.917], ["N", 0.8521, 0.8975, 0.6938], ["O", 0.0475, 0.1969, 0.7038], ["Si", 0.6084, 0.8747, 0.9252], ["O", 0.198, 0.5572, 0.905], ["O", 0.3179, 0.6495, 0.6481], ["Si", 0.1936, 0.9978, 0.9506], ["O", 0.0043, 0.4051, 0.8641], ["O", 0.0267, 0.999, 0.7436], ["N", 0.8645, 0.1237, 0.6518], ["Si", 0.4896, 0.5039, 0.7074], ["O", 0.8575, 0.6711, 0.9627], ["Al", 0.0752, 0.9341, 0.6755], ["O", 0.6408, 0.8378, 0.9595], ["O", 0.6639, 0.6404, 0.7898], ["Si", 0.9282, 0.7096, 0.8808], ["O", 0.4886, 0.5029, 0.9684], ["Si", 0.0852, 0.9883, 0.8262], ["Si", 0.3237, 0.7127, 0.8922], ["Si", 0.4967, 0.9903, 0.6827], ["O", 0.3381, 0.8774, 0.8079], ["O", 0.8707, 0.5477, 0.866], ["O", 0.8247, 0.6778, 0.6516], ["O", 0.9258, 0.98, 0.8121], ["Si", 0.2743, 0.3411, 0.8312], ["O", 0.4959, 0.9269, 0.7471], ["Si", 0.8619, 0.0666, 0.7839], ["O", 0.9463, 0.491, 0.7518], ["O", 0.4542, 0.4944, 0.6466], ["N", 0.4326, 0.8444, 0.9175], ["O", 0.2708, 0.9838, 0.9205], ["Si", 0.8575, 0.2095, 0.9245], ["O", 0.3311, 0.143, 0.9667], ["Si", 0.3794, 0.1854, 0.6847], ["O", 0.0294, 0.0039, 0.6461], ["Si", 0.0059, 0.6834, 0.9478], ["O", 0.4719, 0.7211, 0.81], ["O", 0.7337, 0.039, 0.9175], ["O", 0.288, 0.2452, 0.9129], ["O", 0.9961, 0.7573, 0.6929], ["O", 0.4788, 0.9714, 0.6472], ["Si", 0.1569, 0.34, 0.7684], ["O", 0.5116, 0.5376, 0.7427], ["Al", 0.1327, 0.2077, 0.9341], ["O", 0.3568, 0.18, 0.6486], ["Si", 0.341, 0.8921, 0.7363], ["N", 0.7719, 0.9629, 0.755], ["O", 0.2285, 0.3748, 0.864], ["O", 0.1183, 0.9024, 0.8016], ["Si", 0.4357, 0.3949, 0.907], ["N", 0.676, 0.7287, 0.8447], ["Si", 0.1204, 0.4001, 0.886], ["O", 0.7381, 0.2421, 0.8538], ["O", 0.5772, 0.3991, 0.9209], ["Si", 0.7573, 0.9616, 0.6725], ["Si", 0.2338, 0.8795, 0.7822], ["O", 0.185, 0.4866, 0.7535], ["O", 0.7922, 0.4568, 0.7029], ["Si", 0.5545, 0.6299, 0.8156], ["Si", 0.418, 0.818, 0.8293], ["O", 0.6651, 0.8387, 0.6473], ["O", 0.7642, 0.0998, 0.8066], ["N", 0.6447, 0.9883, 0.695], ["N", 0.81, 0.3368, 0.9111], ["N", 0.2145, 0.0753, 0.6992], ["Si", 0.6729, 0.5872, 0.7559], ["O", 0.5001, 0.1389, 0.6921], ["O", 0.3876, 0.5086, 0.9205], ["N", 0.0276, 0.2628, 0.9118], ["O", 0.9892, 0.5371, 0.6516], ["N", 0.0555, 0.0354, 0.957], ["Si", 0.4219, 0.9892, 0.9297], ["Si", 0.7853, 0.393, 0.7381], ["O", 0.2024, 0.372, 0.8033], ["O", 0.1293, 0.5937, 0.7053], ["O", 0.5165, 0.4932, 0.8778], ["O", 0.7307, 0.2246, 0.7405], ["Si", 0.6379, 0.6618, 0.8799], ["Si", 0.1128, 0.5795, 0.741], ["O", 0.33, 0.6403, 0.9663], ["O", 0.4757, 0.9944, 0.9645], ["O", 0.5964, 0.7576, 0.9011]]}, "structure_after_r2scan": {"lattice_angstrom": [[9.228, 5.328, 0.0], [-9.228, 5.328, 0.0], [0.0, 0.0, 44.771]], "sites_fractional": [["Si", 0.9971, 0.5062, 0.6128], ["Si", 0.1654, 0.8358, 0.6125], ["Si", 0.0046, 0.9987, 0.6108], ["Si", 0.1625, 0.3331, 0.6125], ["Si", 0.3308, 0.6655, 0.6107], ["Si", 0.3372, 0.1695, 0.6125], ["Si", 0.4935, 0.4988, 0.611], ["Si", 0.6655, 0.8317, 0.6107], ["Si", 0.4958, 0.9949, 0.6114], ["Si", 0.6742, 0.3328, 0.6129], ["Si", 0.8288, 0.6689, 0.6149], ["Si", 0.8365, 0.1542, 0.6143], ["C", 0.1652, 0.6682, 0.5987], ["C", 0.3319, 0.0006, 0.5981], ["C", 0.1697, 0.1705, 0.5981], ["C", 0.3276, 0.4982, 0.5966], ["C", 0.4978, 0.8308, 0.5973], ["C", 0.5052, 0.3351, 0.5992], ["C", 0.6632, 0.6641, 0.5984], ["C", 0.8346, 0.995, 0.5969], ["C", 0.6679, 0.1617, 0.5999], ["C", 0.8325, 0.5033, 0.5987], ["C", 0.9978, 0.8292, 0.5979], ["C", 0.9946, 0.3332, 0.6001], ["Si", 0.1658, 0.6667, 0.556], ["Si", 0.3325, 0.0, 0.556], ["Si", 0.1677, 0.1679, 0.5561], ["Si", 0.3318, 0.4993, 0.5553], ["Si", 0.4995, 0.8325, 0.5556], ["Si", 0.5014, 0.3338, 0.5564], ["Si", 0.6666, 0.6662, 0.5562], ["Si", 0.8334, 0.9991, 0.5556], ["Si", 0.6673, 0.1656, 0.5567], ["Si", 0.8331, 0.5012, 0.5564], ["Si", 0.999, 0.8318, 0.5561], ["Si", 0.9983, 0.333, 0.5567], ["C", 0.1667, 0.5, 0.5419], ["C", 0.3333, 0.8333, 0.5419], ["C", 0.1667, 1.0, 0.5419], ["C", 0.3333, 0.3333, 0.5419], ["C", 0.5, 0.6667, 0.5419], ["C", 0.5, 0.1667, 0.5419], ["C", 0.6667, 0.5, 0.5419], ["C", 0.8333, 0.8333, 0.5419], ["C", 0.6667, 1.0, 0.5419], ["C", 0.8333, 0.3333, 0.5419], ["C", 0.0, 0.6667, 0.5419], ["C", 0.0, 0.1667, 0.5419], ["Si", 0.1667, 0.5, 0.4996], ["Si", 0.3333, 0.8333, 0.4996], ["Si", 0.1667, 1.0, 0.4996], ["Si", 0.3333, 0.3333, 0.4996], ["Si", 0.5, 0.6667, 0.4996], ["Si", 0.5, 0.1667, 0.4996], ["Si", 0.6667, 0.5, 0.4996], ["Si", 0.8333, 0.8333, 0.4996], ["Si", 0.6667, 1.0, 0.4996], ["Si", 0.8333, 0.3333, 0.4996], ["Si", 0.0, 0.6667, 0.4996], ["Si", 0.0, 0.1667, 0.4996], ["C", 0.1667, 0.6667, 0.4855], ["C", 0.3333, 0.0, 0.4855], ["C", 0.1667, 0.1667, 0.4855], ["C", 0.3333, 0.5, 0.4855], ["C", 0.5, 0.8333, 0.4855], ["C", 0.5, 0.3333, 0.4855], ["C", 0.6667, 0.6667, 0.4855], ["C", 0.8333, 0.0, 0.4855], ["C", 0.6667, 0.1667, 0.4855], ["C", 0.8333, 0.5, 0.4855], ["C", 0.0, 0.8333, 0.4855], ["C", 0.0, 0.3333, 0.4855], ["Si", 0.1667, 0.6667, 0.4434], ["Si", 0.3333, 0.0, 0.4434], ["Si", 0.1667, 0.1667, 0.4434], ["Si", 0.3333, 0.5, 0.4434], ["Si", 0.5, 0.8333, 0.4434], ["Si", 0.5, 0.3333, 0.4434], ["Si", 0.6667, 0.6667, 0.4434], ["Si", 0.8333, 0.0, 0.4434], ["Si", 0.6667, 0.1667, 0.4434], ["Si", 0.8333, 0.5, 0.4434], ["Si", 0.0, 0.8333, 0.4434], ["Si", 0.0, 0.3333, 0.4434], ["C", 1.0, 0.5, 0.4294], ["C", 0.1667, 0.8333, 0.4294], ["C", 0.0, 0.0, 0.4294], ["C", 0.1667, 0.3333, 0.4294], ["C", 0.3333, 0.6667, 0.4294], ["C", 0.3333, 0.1667, 0.4294], ["C", 0.5, 0.5, 0.4294], ["C", 0.6667, 0.8333, 0.4294], ["C", 0.5, 1.0, 0.4294], ["C", 0.6667, 0.3333, 0.4294], ["C", 0.8333, 0.6667, 0.4294], ["C", 0.8333, 0.1667, 0.4294], ["Si", 1.0, 0.5, 0.3871], ["Si", 0.1667, 0.8333, 0.3871], ["Si", 0.0, 0.0, 0.3871], ["Si", 0.1667, 0.3333, 0.3871], ["Si", 0.3333, 0.6667, 0.3871], ["Si", 0.3333, 0.1667, 0.3871], ["Si", 0.5, 0.5, 0.3871], ["Si", 0.6667, 0.8333, 0.3871], ["Si", 0.5, 1.0, 0.3871], ["Si", 0.6667, 0.3333, 0.3871], ["Si", 0.8333, 0.6667, 0.3871], ["Si", 0.8333, 0.1667, 0.3871], ["C", 0.1667, 0.6667, 0.3731], ["C", 0.3333, 0.0, 0.3731], ["C", 0.1667, 0.1667, 0.3731], ["C", 0.3333, 0.5, 0.3731], ["C", 0.5, 0.8333, 0.3731], ["C", 0.5, 0.3333, 0.3731], ["C", 0.6667, 0.6667, 0.3731], ["C", 0.8333, 0.0, 0.3731], ["C", 0.6667, 0.1667, 0.3731], ["C", 0.8333, 0.5, 0.3731], ["C", 0.0, 0.8333, 0.3731], ["C", 0.0, 0.3333, 0.3731], ["H", 0.1667, 0.6667, 0.3492], ["H", 0.3333, 0.0, 0.3492], ["H", 0.1667, 0.1667, 0.3492], ["H", 0.3333, 0.5, 0.3492], ["H", 0.5, 0.8333, 0.3492], ["H", 0.5, 0.3333, 0.3492], ["H", 0.6667, 0.6667, 0.3492], ["H", 0.8333, 0.0, 0.3492], ["H", 0.6667, 0.1667, 0.3492], ["H", 0.8333, 0.5, 0.3492], ["H", 0.0, 0.8333, 0.3492], ["H", 0.0, 0.3333, 0.3492], ["Si", 0.0017, 0.507, 0.9987], ["Si", 0.165, 0.832, 0.0024], ["Si", 0.0083, 0.0058, 0.9956], ["Si", 0.1711, 0.3352, 0.0023], ["Si", 0.3331, 0.6659, 0.0022], ["Si", 0.3358, 0.1653, 0.0022], ["Si", 0.5033, 0.5011, 0.0035], ["Si", 0.6631, 0.8358, 0.9962], ["Si", 0.4951, 0.9987, 0.0001], ["Si", 0.669, 0.3323, 0.9997], ["Si", 0.8365, 0.669, 0.9992], ["Si", 0.8363, 0.1723, 0.9972], ["C", 0.1674, 0.6666, 0.0148], ["C", 0.3326, 0.9986, 0.0159], ["C", 0.168, 0.168, 0.0142], ["C", 0.3347, 0.5005, 0.0164], ["C", 0.5006, 0.8344, 0.0135], ["C", 0.5033, 0.333, 0.0144], ["C", 0.6706, 0.6726, 0.0126], ["C", 0.836, 0.0025, 0.0095], ["C", 0.6675, 0.165, 0.013], ["C", 0.8336, 0.5008, 0.0137], ["C", 0.9991, 0.8374, 0.014], ["C", 0.0025, 0.3378, 0.0122], ["Si", 0.1664, 0.6663, 0.0567], ["Si", 0.3332, 0.9993, 0.0571], ["Si", 0.1661, 0.166, 0.0564], ["Si", 0.333, 0.4998, 0.0575], ["Si", 0.5006, 0.8337, 0.056], ["Si", 0.5008, 0.3328, 0.0566], ["Si", 0.6684, 0.669, 0.0557], ["Si", 0.8339, 0.9999, 0.0544], ["Si", 0.667, 0.166, 0.0557], ["Si", 0.8335, 0.5001, 0.0559], ["Si", 0.9992, 0.8348, 0.0559], ["Si", 1.0, 0.3344, 0.0557], ["C", 0.1667, 0.5, 0.0702], ["C", 0.3333, 0.8333, 0.0702], ["C", 0.1667, 1.0, 0.0702], ["C", 0.3333, 0.3333, 0.0702], ["C", 0.5, 0.6667, 0.0702], ["C", 0.5, 0.1667, 0.0702], ["C", 0.6667, 0.5, 0.0702], ["C", 0.8333, 0.8333, 0.0702], ["C", 0.6667, 1.0, 0.0702], ["C", 0.8333, 0.3333, 0.0702], ["C", 0.0, 0.6667, 0.0702], ["C", 0.0, 0.1667, 0.0702], ["Si", 0.1667, 0.5, 0.1125], ["Si", 0.3333, 0.8333, 0.1125], ["Si", 0.1667, 1.0, 0.1125], ["Si", 0.3333, 0.3333, 0.1125], ["Si", 0.5, 0.6667, 0.1125], ["Si", 0.5, 0.1667, 0.1125], ["Si", 0.6667, 0.5, 0.1125], ["Si", 0.8333, 0.8333, 0.1125], ["Si", 0.6667, 1.0, 0.1125], ["Si", 0.8333, 0.3333, 0.1125], ["Si", 0.0, 0.6667, 0.1125], ["Si", 0.0, 0.1667, 0.1125], ["C", 0.1667, 0.6667, 0.1266], ["C", 0.3333, 0.0, 0.1266], ["C", 0.1667, 0.1667, 0.1266], ["C", 0.3333, 0.5, 0.1266], ["C", 0.5, 0.8333, 0.1266], ["C", 0.5, 0.3333, 0.1266], ["C", 0.6667, 0.6667, 0.1266], ["C", 0.8333, 0.0, 0.1266], ["C", 0.6667, 0.1667, 0.1266], ["C", 0.8333, 0.5, 0.1266], ["C", 0.0, 0.8333, 0.1266], ["C", 0.0, 0.3333, 0.1266], ["Si", 0.1667, 0.6667, 0.1687], ["Si", 0.3333, 0.0, 0.1687], ["Si", 0.1667, 0.1667, 0.1687], ["Si", 0.3333, 0.5, 0.1687], ["Si", 0.5, 0.8333, 0.1687], ["Si", 0.5, 0.3333, 0.1687], ["Si", 0.6667, 0.6667, 0.1687], ["Si", 0.8333, 0.0, 0.1687], ["Si", 0.6667, 0.1667, 0.1687], ["Si", 0.8333, 0.5, 0.1687], ["Si", 0.0, 0.8333, 0.1687], ["Si", 0.0, 0.3333, 0.1687], ["C", 1.0, 0.5, 0.1827], ["C", 0.1667, 0.8333, 0.1827], ["C", 0.0, 0.0, 0.1827], ["C", 0.1667, 0.3333, 0.1827], ["C", 0.3333, 0.6667, 0.1827], ["C", 0.3333, 0.1667, 0.1827], ["C", 0.5, 0.5, 0.1827], ["C", 0.6667, 0.8333, 0.1827], ["C", 0.5, 1.0, 0.1827], ["C", 0.6667, 0.3333, 0.1827], ["C", 0.8333, 0.6667, 0.1827], ["C", 0.8333, 0.1667, 0.1827], ["Si", 1.0, 0.5, 0.225], ["Si", 0.1667, 0.8333, 0.225], ["Si", 0.0, 0.0, 0.225], ["Si", 0.1667, 0.3333, 0.225], ["Si", 0.3333, 0.6667, 0.225], ["Si", 0.3333, 0.1667, 0.225], ["Si", 0.5, 0.5, 0.225], ["Si", 0.6667, 0.8333, 0.225], ["Si", 0.5, 1.0, 0.225], ["Si", 0.6667, 0.3333, 0.225], ["Si", 0.8333, 0.6667, 0.225], ["Si", 0.8333, 0.1667, 0.225], ["C", 0.1667, 0.6667, 0.239], ["C", 0.3333, 0.0, 0.239], ["C", 0.1667, 0.1667, 0.239], ["C", 0.3333, 0.5, 0.239], ["C", 0.5, 0.8333, 0.239], ["C", 0.5, 0.3333, 0.239], ["C", 0.6667, 0.6667, 0.239], ["C", 0.8333, 0.0, 0.239], ["C", 0.6667, 0.1667, 0.239], ["C", 0.8333, 0.5, 0.239], ["C", 0.0, 0.8333, 0.239], ["C", 0.0, 0.3333, 0.239], ["H", 0.1667, 0.6667, 0.2629], ["H", 0.3333, 0.0, 0.2629], ["H", 0.1667, 0.1667, 0.2629], ["H", 0.3333, 0.5, 0.2629], ["H", 0.5, 0.8333, 0.2629], ["H", 0.5, 0.3333, 0.2629], ["H", 0.6667, 0.6667, 0.2629], ["H", 0.8333, 0.0, 0.2629], ["H", 0.6667, 0.1667, 0.2629], ["H", 0.8333, 0.5, 0.2629], ["H", 0.0, 0.8333, 0.2629], ["H", 0.0, 0.3333, 0.2629], ["Si", 0.8451, 0.4088, 0.6725], ["N", 0.1934, 0.7433, 0.7544], ["O", 0.0071, 0.5393, 0.9622], ["O", 0.6365, 0.5993, 0.6894], ["Si", 0.1389, 0.1342, 0.7235], ["O", 0.9898, 0.2129, 0.7722], ["O", 0.2042, 0.1527, 0.8311], ["O", 0.8542, 0.1977, 0.9611], ["O", 0.0159, 0.7073, 0.9113], ["O", 0.4431, 0.4515, 0.824], ["O", 0.3606, 0.5306, 0.6965], ["Si", 0.8112, 0.7046, 0.6914], ["N", 0.9762, 0.8642, 0.8559], ["N", 0.3207, 0.7059, 0.8565], ["Si", 0.6494, 0.3008, 0.928], ["O", 0.6849, 0.4346, 0.7562], ["Al", 0.1233, 0.7004, 0.6777], ["N", 0.1615, 0.3527, 0.6517], ["Si", 0.3203, 0.5057, 0.6618], ["N", 0.1492, 0.8283, 0.9643], ["O", 0.1653, 0.8367, 0.6496], ["O", 0.5481, 0.9611, 0.8414], ["O", 0.8064, 0.0169, 0.8574], ["Al", 0.6673, 0.0328, 0.7347], ["O", 0.7823, 0.6888, 0.8959], ["Si", 0.3502, 0.5077, 0.9541], ["O", 0.7117, 0.3361, 0.649], ["O", 0.3332, 0.8666, 0.6989], ["O", 0.2309, 0.2607, 0.7483], ["O", 0.6743, 0.3233, 0.9637], ["Si", 0.8567, 0.8887, 0.7333], ["O", 0.4392, 0.3359, 0.6994], ["Si", 0.7137, 0.0842, 0.84], ["O", 0.3149, 0.0016, 0.7575], ["Si", 0.8467, 0.3807, 0.8726], ["Si", 0.0079, 0.2484, 0.6732], ["O", 0.2014, 0.3503, 0.9641], ["O", 0.9215, 0.326, 0.6863], ["N", 0.8047, 0.7114, 0.7344], ["Si", 0.8288, 0.8865, 0.8443], ["O", 0.541, 0.1385, 0.9168], ["N", 0.8534, 0.8932, 0.6932], ["O", 0.048, 0.1943, 0.7037], ["Si", 0.6077, 0.8703, 0.9251], ["O", 0.1938, 0.5529, 0.9044], ["O", 0.3163, 0.6474, 0.6479], ["Si", 0.1926, 0.9951, 0.95], ["O", 0.0009, 0.3999, 0.8634], ["O", 0.026, 0.9941, 0.7432], ["N", 0.8673, 0.1209, 0.6514], ["Si", 0.4892, 0.5005, 0.7073], ["O", 0.8564, 0.6697, 0.9625], ["Al", 0.0693, 0.9289, 0.6757], ["O", 0.6409, 0.8348, 0.9594], ["O", 0.6656, 0.6327, 0.7897], ["Si", 0.9246, 0.7038, 0.8804], ["O", 0.4873, 0.5022, 0.9676], ["Si", 0.0821, 0.9823, 0.8258], ["Si", 0.3246, 0.7064, 0.8917], ["Si", 0.4959, 0.9867, 0.6825], ["O", 0.3249, 0.8563, 0.8078], ["O", 0.8674, 0.5423, 0.8653], ["O", 0.8239, 0.6753, 0.6512], ["O", 0.9223, 0.9737, 0.8116], ["Si", 0.2713, 0.3357, 0.8307], ["O", 0.4935, 0.9161, 0.7463], ["Si", 0.861, 0.0627, 0.7832], ["O", 0.9452, 0.4812, 0.7507], ["O", 0.4535, 0.4942, 0.6462], ["N", 0.4328, 0.8416, 0.9165], ["O", 0.2697, 0.9797, 0.9199], ["Si", 0.8553, 0.205, 0.9241], ["O", 0.3301, 0.1394, 0.9662], ["Si", 0.3773, 0.1807, 0.6844], ["O", 0.0321, 0.0016, 0.6457], ["Si", 0.0041, 0.6807, 0.9476], ["O", 0.4749, 0.7161, 0.8081], ["O", 0.7335, 0.0339, 0.917], ["O", 0.2842, 0.2392, 0.9122], ["O", 0.9943, 0.7511, 0.6924], ["O", 0.4782, 0.9693, 0.6471], ["Si", 0.1573, 0.3358, 0.7679], ["O", 0.5125, 0.5323, 0.7425], ["Al", 0.1299, 0.204, 0.9335], ["O", 0.3581, 0.1775, 0.6483], ["Si", 0.3392, 0.8855, 0.7362], ["N", 0.7708, 0.9576, 0.7545], ["O", 0.224, 0.3684, 0.8634], ["O", 0.1147, 0.8968, 0.801], ["Si", 0.4316, 0.3896, 0.9066], ["N", 0.6734, 0.7223, 0.8444], ["Si", 0.1172, 0.3957, 0.8853], ["O", 0.7345, 0.2366, 0.8533], ["O", 0.5732, 0.3929, 0.9202], ["Si", 0.7582, 0.9593, 0.6721], ["Si", 0.2288, 0.87, 0.7818], ["O", 0.1856, 0.4813, 0.7524], ["O", 0.7912, 0.4527, 0.7024], ["Si", 0.5542, 0.6228, 0.815], ["Si", 0.4171, 0.8076, 0.828], ["O", 0.6656, 0.8375, 0.6469], ["O", 0.7669, 0.1004, 0.8058], ["N", 0.6438, 0.9838, 0.6944], ["N", 0.8072, 0.3318, 0.9105], ["N", 0.2125, 0.0705, 0.6989], ["Si", 0.6737, 0.5812, 0.7557], ["O", 0.4987, 0.1351, 0.6919], ["O", 0.3812, 0.5018, 0.92], ["N", 0.0243, 0.2577, 0.911], ["O", 0.9886, 0.5343, 0.6511], ["N", 0.0548, 0.0324, 0.9564], ["Si", 0.4207, 0.9847, 0.9293], ["Si", 0.7836, 0.3859, 0.7374], ["O", 0.2005, 0.3688, 0.8029], ["O", 0.1295, 0.5886, 0.7044], ["O", 0.5118, 0.4874, 0.8773], ["O", 0.7273, 0.2171, 0.7395], ["Si", 0.6341, 0.6559, 0.8796], ["Si", 0.1116, 0.5727, 0.7401], ["O", 0.3279, 0.6375, 0.9657], ["O", 0.4743, 0.9897, 0.9641], ["O", 0.5938, 0.7506, 0.9015]]}, "definitions": "The barrier for holes is the channel's valence edge less the insulator's, and that for electrons is the insulator's conduction edge less the channel's. By our own rule, the glass's valence edge passes over one filled level for every 20 anions, which in oxides usually puts it 0.2 to 0.7 eV under the highest, and with nitrogen can put it further. Its conduction edge passes over up to as many empty levels that are spread over fewer than ten atoms.", "run_times": ["r²SCAN and HSE06 on the channel's crystal (8 atoms): 8 s on 16 vCPUs (Intel Xeon).", "melt, quench and vibrations of the glass with PET-MAD, 6 runs (119 atoms): 1,418 to 2,712 s each on 4 vCPUs (AMD EPYC, Intel Xeon).", "r²SCAN relaxation of the glass in the DFT code, 6 runs (119 atoms): 96 to 355 s each on 16 vCPUs (AMD EPYC, Intel Xeon).", "levels of the glass in the DFT code, once with HSE06 and twice with dielectric-dependent PBE0, 6 runs (119 atoms): 161 to 348 s each on 16 vCPUs (AMD EPYC, Intel Xeon).", "melt and quench of the insulator on the channel with PET-MAD, 10 runs (290 atoms): 1,422 to 2,674 s each on 16 vCPUs (AMD EPYC).", "r²SCAN relaxation of the stack in the DFT code, 10 runs (386 atoms): 155 to 430 s each on 16 vCPUs (Intel Xeon)."]}